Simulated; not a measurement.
{"material": "Pd₃Sn on ZnTe(110)", "family": "metallic compounds on III–V and II–VI semiconductors", "design": {"semiconductor": "ZnTe", "face": "(110)", "contact": "Pd3Sn"}, "name": "Pd₃Sn on ZnTe(110)", "semiconductor": "ZnTe", "semiconductor_face": "(110)", "contact": "Pd3Sn", "contact_structure": "relaxed from COD 9004160", "contact_space_group": "Pm-3m", "spin": "none, so any magnetic order is left out", "terminating_element": null, "segregated_element": null, "method": "Periodic cells of alternating semiconductor and contact, each with two interfaces and its own orientation of the contact, which takes the strain. The learned potential PET-MAD chose each cell's endings and arrangement. Our DFT code then relaxed all but the semiconductor's middle in r²SCAN (PAW, 480 eV). A barrier joins r²SCAN's Fermi level to the bulk's HSE06 band edges through the electrostatic potential in that middle, with spin–orbit coupling in the valence edge. It and the interface energy are means of the cell's two interfaces. The interface energy is against the bulk semiconductor and the strained contact, whose strain energy is the learned potential's, at the chemical potentials given, which are in the middle of any range that is left free, and against the pure element for any added atoms. That with no reservoir has each cell at the potentials that favour it least, of those that the two crystals allow. A relaxation has settled once its forces are under 0.12 eV/Å and the next step promises under 0.03 eV, or once they are under 0.35 eV/Å and two steps have gained under 0.03 eV.", "check_against_measurements": {"summary": "This method failed its comparison with measurements on such contacts. Against 47 published barriers of cleanly laid contacts on III–V crystals, nearly all pure metals and two on an antimony-covered face, it was 0.30 eV off (root mean square), and 0.19 eV too low on average. The difference between two contacts on one crystal was 0.22 eV off, which is worse than the 0.17 eV of predicting none, though the difference between two semiconductors under one metal did beat that. These compounds, the ordered alloys and interface energies are unchecked. So these values are this method's, and aren't known to be a real contact's.", "properties": {}}, "notes": ["every interface is clean and at 0 K; the search lets the outer 3 to 4 Å of each crystal mix, which for a reactive metal can take up most or all of the contact, as that may be only 11 Å thick", "the search is short and can miss the lowest arrangement, and the barriers have no image lowering or band bending", "the k-mesh is shifted to leave out the zone's centre, so states at a band's very edge aren't sampled; a negative barrier means that the Fermi level lies in the band, and its size is rough", "VASP supplied the band edges' small steps from the k-mesh to the true extrema, and the spin–orbit shift", "the comparison with measurements above has no II–VI crystal; in a separate one, electron barriers on ZnS, ZnTe and CdTe were nearly 0.4 eV too low"], "caution": "Some of these results are doubtful; see the notes after them.", "electron_barrier_eV": 1.33, "hole_barrier_eV": 0.63, "hse06_band_gap_eV": 1.96, "interface_energy_J_per_m2": 0.89, "interface_energy_with_no_reservoir_J_per_m2": 1.07, "values_are": "means over the cells", "cells_without_a_result": 0, "barrier_standard_error_eV": 0.14, "barrier_standard_error_is": "from the 0.14 eV by which such a contact's cells usually scatter", "chemical_potentials_against_the_elements_eV": {"Zn": -0.57, "Te": -0.57, "Pd": -0.36, "Sn": -1.08}, "cells": [{"contact_face": "(210)", "contact_strains_percent": [1.9, -3.4], "area_angstrom2": 105.8, "formula": "Pd68Sn21Te48Zn49", "electron_barrier_eV": 1.33, "hole_barrier_eV": 0.63, "interface_energy_J_per_m2": 0.89, "k_mesh": [4, 2, 1], "largest_force_eV_per_angstrom": 0.055, "relaxation_settled": true, "thickest_mixed_layer_angstrom": 1.8, "contact_atoms": 89, "contact_atoms_over_3.6_angstrom_from_the_semiconductors": 49, "structure_from_the_learned_potential": {"lattice_angstrom": [[8.647, 0.0, 0.0], [0.0, 12.229, 0.0], [4.369, -1.619, 39.209]], "species": ["Sn", "Sn", "Sn", "Pd", "Pd", "Pd", "Pd", "Pd", "Pd", "Pd", "Pd", "Pd", "Sn", "Sn", "Sn", "Zn", "Zn", "Pd", "Pd", "Pd", "Pd", "Zn", "Pd", "Zn", "Pd", "Te", "Te", "Pd", "Te", "Te", "Te", "Te", "Zn", "Te", "Te", "Zn", "Zn", "Zn", "Zn", "Te", "Zn", "Te", "Zn", "Zn", "Te", "Te", "Te", "Te", "Te", "Te", "Zn", "Zn", "Zn", "Zn", "Te", "Te", "Te", "Te", "Zn", "Zn", "Zn", "Zn", "Te", "Te", "Te", "Te", "Zn", "Zn", "Zn", "Zn", "Te", "Te", "Te", "Te", "Zn", "Zn", "Zn", "Zn", "Te", "Te", "Te", "Te", "Zn", "Zn", "Zn", "Zn", "Te", "Te", "Te", "Te", "Zn", "Zn", "Zn", "Zn", "Te", "Te", "Te", "Zn", "Te", "Zn", "Zn", "Zn", "Zn", "Zn", "Zn", "Zn", "Te", "Te", "Te", "Te", "Te", "Te", "Te", "Te", "Pd", "Pd", "Zn", "Zn", "Zn", "Zn", "Pd", "Pd", "Pd", "Pd", "Pd", "Zn", "Pd", "Pd", "Pd", "Sn", "Sn", "Sn", "Pd", "Pd", "Pd", "Pd", "Pd", "Pd", "Pd", "Pd", "Pd", "Sn", "Sn", "Sn", "Pd", "Pd", "Pd", "Pd", "Pd", "Pd", "Pd", "Sn", "Pd", "Sn", "Pd", "Sn", "Pd", "Pd", "Pd", "Pd", "Pd", "Pd", "Pd", "Sn", "Pd", "Sn", "Pd", "Sn", "Pd", "Pd", "Pd", "Pd", "Pd", "Pd", "Pd", "Sn", "Pd", "Sn", "Pd", "Sn", "Pd", "Pd", "Pd", "Pd", "Pd", "Pd"], "cartesian_positions_angstrom": [[2.931, 6.927, -15.806], [2.956, 11.096, -15.729], [2.984, 2.808, -15.685], [7.258, 8.993, -15.749], [7.309, 0.792, -15.574], [7.265, 4.889, -15.53], [1.317, 5.036, -14.787], [5.513, 10.991, -14.756], [5.443, 6.958, -14.764], [5.668, 2.847, -14.54], [1.274, 0.817, -14.628], [1.306, 8.879, -14.665], [8.104, 7.016, -14.08], [8.183, 10.961, -13.894], [8.314, 2.868, -13.807], [4.424, 4.871, -13.751], [4.106, 8.965, -13.827], [3.974, 0.857, -13.763], [2.332, 3.142, -13.095], [2.351, 10.886, -13.082], [6.49, 9.085, -13.014], [2.31, 5.566, -12.451], [8.524, 5.111, -12.295], [4.995, 11.167, -12.256], [8.569, 0.66, -12.054], [2.088, 8.287, -12.059], [6.068, 1.601, -12.024], [4.404, 6.858, -12.011], [2.47, 1.001, -11.568], [6.911, 7.173, -11.295], [4.224, 4.776, -9.885], [8.632, 10.96, -9.827], [6.28, 3.098, -9.76], [8.636, 4.325, -9.735], [4.481, 10.636, -9.673], [2.259, 3.032, -9.621], [2.126, 9.441, -9.6], [6.701, 9.23, -9.523], [0.005, 6.03, -7.633], [2.11, 7.666, -7.624], [4.273, 6.114, -7.585], [6.463, 1.576, -7.585], [8.627, 0.03, -7.549], [4.383, 12.225, -7.545], [2.208, 1.48, -7.509], [6.503, 7.571, -7.491], [0.0, 10.701, -5.405], [0.0, 4.586, -5.405], [4.324, 10.701, -5.405], [4.324, 4.586, -5.405], [2.162, 3.057, -5.405], [2.162, 9.172, -5.405], [6.486, 3.057, -5.405], [6.486, 9.172, -5.405], [2.162, 1.529, -3.243], [2.162, 7.643, -3.243], [6.486, 1.529, -3.243], [6.486, 7.643, -3.243], [4.324, 6.115, -3.243], [4.324, 0.0, -3.243], [0.0, 6.115, -3.243], [0.0, 0.0, -3.243], [4.324, 4.586, -1.081], [4.324, 10.701, -1.081], [0.0, 4.586, -1.081], [0.0, 10.701, -1.081], [6.486, 9.172, -1.081], [6.486, 3.057, -1.081], [2.162, 9.172, -1.081], [2.162, 3.057, -1.081], [6.486, 7.643, 1.081], [6.486, 1.529, 1.081], [2.162, 7.643, 1.081], [2.162, 1.529, 1.081], [0.0, 0.0, 1.081], [0.0, 6.115, 1.081], [4.324, 0.0, 1.081], [4.324, 6.115, 1.081], [0.0, 10.701, 3.243], [0.0, 4.586, 3.243], [4.324, 10.701, 3.243], [4.324, 4.586, 3.243], [2.162, 3.057, 3.243], [2.162, 9.172, 3.243], [6.486, 3.057, 3.243], [6.486, 9.172, 3.243], [2.162, 1.529, 5.405], [2.162, 7.643, 5.405], [6.486, 1.529, 5.405], [6.486, 7.643, 5.405], [4.324, 6.115, 5.405], [4.324, 0.0, 5.405], [0.0, 6.115, 5.405], [0.0, 0.0, 5.405], [0.015, 10.656, 7.493], [4.301, 4.525, 7.541], [0.018, 4.592, 7.566], [6.485, 9.167, 7.57], [4.335, 10.721, 7.573], [6.504, 3.066, 7.572], [2.199, 9.146, 7.59], [2.134, 3.024, 7.605], [4.25, 0.23, 9.521], [0.02, 0.016, 9.562], [0.094, 6.273, 9.588], [4.237, 6.046, 9.668], [6.44, 7.54, 9.676], [6.52, 1.561, 9.755], [2.263, 7.794, 9.84], [2.069, 1.623, 9.904], [8.615, 10.406, 11.508], [4.26, 4.478, 11.998], [0.787, 5.247, 11.999], [4.187, 11.35, 12.049], [6.814, 5.411, 12.166], [6.698, 8.555, 12.135], [6.523, 2.84, 12.142], [2.015, 8.899, 12.733], [2.025, 1.557, 12.857], [4.841, 6.945, 12.942], [6.634, 11.386, 13.067], [4.671, 1.354, 13.515], [0.079, 3.274, 13.566], [0.176, 7.232, 13.635], [4.423, 9.324, 13.686], [0.465, 11.515, 13.846], [2.906, 3.427, 14.339], [2.854, 11.567, 14.377], [2.802, 7.212, 14.514], [7.136, 1.325, 14.579], [7.147, 9.266, 14.645], [7.162, 5.304, 14.735], [1.183, 9.386, 15.278], [1.148, 1.329, 15.297], [5.428, 3.304, 15.458], [5.429, 7.304, 15.451], [1.109, 5.274, 15.478], [5.38, 11.423, 15.52], [8.06, 11.422, 16.209], [8.07, 7.37, 16.375], [8.055, 3.245, 16.373], [3.737, 1.296, 16.249], [3.719, 5.307, 16.308], [3.714, 9.357, 16.322], [2.021, 7.347, 17.249], [6.341, 9.407, 17.275], [2.05, 11.458, 17.103], [6.339, 1.213, 17.245], [2.064, 3.261, 17.186], [6.319, 5.311, 17.299], [4.625, 7.364, 18.147], [0.327, 9.423, 18.081], [4.613, 11.438, 18.178], [0.323, 1.216, 18.087], [4.634, 3.255, 18.178], [0.33, 5.297, 18.134], [7.242, 7.35, 19.057], [2.896, 9.405, 19.011], [7.254, 11.441, 19.026], [2.901, 1.235, 19.026], [7.249, 3.255, 19.054], [2.934, 5.304, 19.046], [1.2, 7.342, 19.952], [5.516, 9.413, 19.944], [1.214, 11.431, 19.897], [5.518, 1.226, 19.951], [1.21, 3.278, 19.931], [5.525, 5.304, 19.933], [3.807, 7.387, 20.809], [8.148, 9.403, 20.809], [3.797, 11.434, 20.875], [8.176, 1.229, 20.826], [3.79, 3.236, 20.886], [8.142, 5.296, 20.83], [6.397, 7.383, 21.747], [2.095, 9.407, 21.735], [6.43, 11.451, 21.76], [2.109, 1.242, 21.807], [6.43, 3.232, 21.736], [2.066, 5.289, 21.76], [0.314, 7.371, 22.672], [4.729, 9.398, 22.684], [0.442, 11.448, 22.668], [4.708, 1.228, 22.71], [0.378, 3.197, 22.744], [4.693, 5.32, 22.554]]}, "structure_relaxed_in_r2scan": {"lattice_angstrom": [[8.647, 0.0, 0.0], [0.0, 12.229, 0.0], [4.357, -1.625, 39.211]], "species": ["Sn", "Sn", "Sn", "Pd", "Pd", "Pd", "Pd", "Pd", "Pd", "Pd", "Pd", "Pd", "Sn", "Sn", "Sn", "Zn", "Zn", "Pd", "Pd", "Pd", "Pd", "Zn", "Pd", "Zn", "Pd", "Te", "Te", "Pd", "Te", "Te", "Te", "Te", "Zn", "Te", "Te", "Zn", "Zn", "Zn", "Zn", "Te", "Zn", "Te", "Zn", "Zn", "Te", "Te", "Te", "Te", "Te", "Te", "Zn", "Zn", "Zn", "Zn", "Te", "Te", "Te", "Te", "Zn", "Zn", "Zn", "Zn", "Te", "Te", "Te", "Te", "Zn", "Zn", "Zn", "Zn", "Te", "Te", "Te", "Te", "Zn", "Zn", "Zn", "Zn", "Te", "Te", "Te", "Te", "Zn", "Zn", "Zn", "Zn", "Te", "Te", "Te", "Te", "Zn", "Zn", "Zn", "Zn", "Te", "Te", "Te", "Zn", "Te", "Zn", "Zn", "Zn", "Zn", "Zn", "Zn", "Zn", "Te", "Te", "Te", "Te", "Te", "Te", "Te", "Te", "Pd", "Pd", "Zn", "Zn", "Zn", "Zn", "Pd", "Pd", "Pd", "Pd", "Pd", "Zn", "Pd", "Pd", "Pd", "Sn", "Sn", "Sn", "Pd", "Pd", "Pd", "Pd", "Pd", "Pd", "Pd", "Pd", "Pd", "Sn", "Sn", "Sn", "Pd", "Pd", "Pd", "Pd", "Pd", "Pd", "Pd", "Sn", "Pd", "Sn", "Pd", "Sn", "Pd", "Pd", "Pd", "Pd", "Pd", "Pd", "Pd", "Sn", "Pd", "Sn", "Pd", "Sn", "Pd", "Pd", "Pd", "Pd", "Pd", "Pd", "Pd", "Sn", "Pd", "Sn", "Pd", "Sn", "Pd", "Pd", "Pd", "Pd", "Pd", "Pd"], "cartesian_positions_angstrom": [[2.926, 6.926, -15.804], [2.958, 11.12, -15.736], [3.004, 2.797, -15.691], [7.258, 9.0, -15.777], [7.31, 0.798, -15.611], [7.263, 4.914, -15.558], [1.279, 5.034, -14.763], [5.501, 11.013, -14.774], [5.423, 6.977, -14.772], [5.707, 2.856, -14.531], [1.259, 0.846, -14.634], [1.282, 8.89, -14.732], [8.073, 7.023, -14.065], [8.144, 10.982, -13.91], [8.307, 2.889, -13.781], [4.411, 4.87, -13.78], [4.087, 8.99, -13.819], [3.98, 0.866, -13.775], [2.33, 3.141, -13.107], [2.297, 10.897, -13.099], [6.474, 9.078, -13.057], [2.284, 5.562, -12.416], [8.491, 5.138, -12.269], [4.935, 11.131, -12.254], [8.612, 0.621, -12.026], [2.07, 8.306, -12.096], [6.097, 1.55, -12.038], [4.386, 6.86, -12.02], [2.501, 1.0, -11.563], [6.894, 7.211, -11.277], [4.226, 4.774, -9.899], [8.642, 10.963, -9.814], [6.271, 3.083, -9.788], [8.637, 4.302, -9.729], [4.51, 10.616, -9.654], [2.263, 3.028, -9.631], [2.149, 9.446, -9.611], [6.716, 9.226, -9.475], [0.009, 6.018, -7.648], [2.109, 7.666, -7.627], [4.278, 6.118, -7.599], [6.46, 1.578, -7.585], [8.632, 0.043, -7.55], [4.388, 12.224, -7.547], [2.215, 1.478, -7.51], [6.515, 7.56, -7.462], [0.0, 10.701, -5.405], [0.0, 4.586, -5.405], [4.324, 10.701, -5.405], [4.324, 4.586, -5.405], [2.162, 3.057, -5.405], [2.162, 9.172, -5.405], [6.486, 3.057, -5.405], [6.486, 9.172, -5.405], [2.162, 1.529, -3.243], [2.162, 7.643, -3.243], [6.486, 1.529, -3.243], [6.486, 7.643, -3.243], [4.324, 6.115, -3.243], [4.324, 0.0, -3.243], [0.0, 6.115, -3.243], [0.0, 0.0, -3.243], [4.324, 4.586, -1.081], [4.324, 10.701, -1.081], [0.0, 4.586, -1.081], [0.0, 10.701, -1.081], [6.486, 9.172, -1.081], [6.486, 3.057, -1.081], [2.162, 9.172, -1.081], [2.162, 3.057, -1.081], [6.486, 7.643, 1.081], [6.486, 1.529, 1.081], [2.162, 7.643, 1.081], [2.162, 1.529, 1.081], [0.0, 0.0, 1.081], [0.0, 6.115, 1.081], [4.324, 0.0, 1.081], [4.324, 6.115, 1.081], [0.0, 10.701, 3.243], [0.0, 4.586, 3.243], [4.324, 10.701, 3.243], [4.324, 4.586, 3.243], [2.162, 3.057, 3.243], [2.162, 9.172, 3.243], [6.486, 3.057, 3.243], [6.486, 9.172, 3.243], [2.162, 1.529, 5.405], [2.162, 7.643, 5.405], [6.486, 1.529, 5.405], [6.486, 7.643, 5.405], [4.324, 6.115, 5.405], [4.324, 0.0, 5.405], [0.0, 6.115, 5.405], [0.0, 0.0, 5.405], [0.012, 10.653, 7.498], [4.299, 4.512, 7.534], [0.017, 4.603, 7.572], [6.474, 9.158, 7.591], [4.333, 10.729, 7.577], [6.517, 3.068, 7.576], [2.201, 9.152, 7.592], [2.121, 3.024, 7.604], [4.261, 0.255, 9.52], [0.048, 0.014, 9.571], [0.071, 6.262, 9.621], [4.21, 6.051, 9.634], [6.409, 7.527, 9.7], [6.549, 1.56, 9.747], [2.241, 7.786, 9.836], [2.084, 1.636, 9.913], [8.624, 10.401, 11.512], [4.298, 4.417, 12.015], [0.804, 5.22, 12.018], [4.232, 11.325, 12.038], [6.829, 5.473, 12.148], [6.654, 8.575, 12.142], [6.579, 2.891, 12.099], [2.017, 8.856, 12.709], [2.046, 1.537, 12.837], [4.816, 6.921, 12.954], [6.644, 11.375, 13.075], [4.708, 1.362, 13.486], [0.086, 3.239, 13.596], [0.195, 7.233, 13.66], [4.406, 9.318, 13.7], [0.478, 11.528, 13.846], [2.9, 3.437, 14.304], [2.877, 11.604, 14.316], [2.804, 7.218, 14.553], [7.14, 1.32, 14.606], [7.175, 9.249, 14.649], [7.182, 5.287, 14.716], [1.195, 9.424, 15.274], [1.168, 1.327, 15.291], [5.414, 3.304, 15.458], [5.46, 7.301, 15.438], [1.11, 5.266, 15.492], [5.38, 11.424, 15.514], [8.067, 11.443, 16.229], [8.078, 7.372, 16.386], [8.042, 3.248, 16.405], [3.734, 1.284, 16.26], [3.723, 5.318, 16.319], [3.713, 9.355, 16.327], [2.011, 7.364, 17.256], [6.351, 9.414, 17.265], [2.058, 11.457, 17.096], [6.324, 1.223, 17.256], [2.08, 3.263, 17.16], [6.32, 5.313, 17.278], [4.629, 7.378, 18.12], [0.331, 9.436, 18.092], [4.61, 11.434, 18.162], [0.331, 1.216, 18.088], [4.634, 3.266, 18.167], [0.326, 5.3, 18.141], [7.243, 7.351, 19.053], [2.896, 9.41, 19.012], [7.243, 11.453, 19.039], [2.918, 1.241, 19.013], [7.233, 3.258, 19.077], [2.936, 5.321, 19.038], [1.2, 7.347, 19.963], [5.516, 9.417, 19.937], [1.217, 11.447, 19.882], [5.512, 1.231, 19.959], [1.216, 3.281, 19.904], [5.528, 5.314, 19.933], [3.821, 7.395, 20.803], [8.136, 9.413, 20.81], [3.8, 11.436, 20.858], [8.169, 1.247, 20.827], [3.804, 3.251, 20.869], [8.147, 5.298, 20.835], [6.403, 7.38, 21.74], [2.09, 9.404, 21.72], [6.42, 11.469, 21.769], [2.108, 1.255, 21.793], [6.421, 3.241, 21.775], [2.065, 5.283, 21.751], [0.308, 7.38, 22.665], [4.734, 9.409, 22.68], [0.443, 11.45, 22.63], [4.688, 1.25, 22.727], [0.371, 3.196, 22.735], [4.681, 5.32, 22.578]]}}], "notes_on_the_results": {"notes": ["in its cell the two crystals have mixed, so the interface isn't abrupt: the barrier there is that of the mixed layer found, and not of the contact's own crystal and face, and the interface energy includes the heat of that reaction, as far as this thin cell and short search let it go", "the search could add or remove atoms at the chemical potentials given, as if from a reservoir, and the interface energy includes what that gained; had the two crystals been their only source, with pure elements left over, the same cells would give 1.07 J/m², or less if those elements reacted in turn", "the calculated gap is 0.2 to 0.4 eV narrower than the measured one"]}, "run_times": ["structure search with the learned potential PET-MAD, 2 runs (143 to 186 atoms): 703 to 915 s each on 16 vCPUs (AMD EPYC, Intel Xeon).", "r²SCAN relaxation in our DFT code (186 atoms): 203 s on 60 vCPUs (Intel Xeon).", "r²SCAN single point in our DFT code (186 atoms): 870 s on 60 vCPUs (Intel Xeon)."]}